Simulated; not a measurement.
{"formula": "AlPO4", "space_group": "I-4", "property": "vacancy", "of": {"defect": "O vacancy", "charge": 0}, "method": {"name": "r²SCAN supercell, relaxed in a fixed cell", "program": "dft", "known_error": "In 25 pure metals the vacancy's energy was 0.3 eV from the measured one on average and up to 1.1 eV off, and O's in twelve oxides 0.8 eV and up to 1.9; no alloy or metallic compound was checked, and of magnetic compounds only two oxides, whose O vacancies were 0.3 and 0.9 eV too high."}, "notes": ["Only the neutral defect was calculated, though in a crystal with a gap a charged one may cost less.", "The remaining notes are on the crystal's structure and ground state.", "A real form can lie above another if it is made at high pressure or temperature. DFT can also misrank two forms, as r²SCAN puts rutile above anatase, and hcp Co above bcc.", "The gap in r²SCAN is typically 20 to 30% too narrow, by our tests."], "caution": "The crystal's structure or ground state is in some doubt; see the notes after the results.", "structure": {"cell": {"a": 5.003, "c": 7.388}, "sites": [["Al", "2a", 0, 0, 0], ["P", "2c", 0, 0.5, 0.25], ["O", "8g", 0.0995, 0.2696, 0.1323]], "relaxed_in": "r²SCAN", "starting_structure": "a calculated one from the Materials Project"}, "values": {"formation_energy_with_its_atom_put_in_its_element_eV": null, "element_as": null, "change_of_net_moment_muB": null}, "ground_state": {"method": "r²SCAN", "program": "dft", "energy_above_hull_meV_per_atom": 7, "magnetic_order": "none"}, "notes_on_the_results": {"notes": ["Its energy isn't settled. Of the 61 atoms over 5.0 Å away, it moves 1 by more than the 0.5 Å that is allowed. The largest such move is O's 0.56 Å, so the supercell may be too small for it, or the crystal unstable. In a supercell of 90 atoms that repeats every 11.2 Å, the calculation gave 4.86 eV for the vacancy, against O₂ molecules. A lone vacancy's energy in this crystal may be very different, so nothing here counts as a value. A learned potential (PET-OMat) gave DFT its first guess.", "The remaining notes are on the crystal's structure and ground state.", "The crystal lies 7 meV per atom above another structure of this formula, a measured one (COD 9010367) in space group P3_121."]}, "run_times": {"this_property": ["The learned potential PET-OMat, relaxations of a supercell with a vacancy (89 atoms, 1 defect position): 3.1 min on 16 vCPUs (Intel Xeon).", "r²SCAN relaxation in a fixed cell, 3 runs (9 k-points, 8 steps): from 50 s (90 atoms) to 53 s (89 atoms) on 16 vCPUs (AMD EPYC), summing to 2.6 min.", "r²SCAN single point, 6 runs (89 atoms): from 20 s (9 k-points) to 44 s (9 k-points, spin-polarised) on 16 vCPUs (AMD EPYC), summing to 3.6 min.", "r²SCAN single point, 2 runs (6 atoms): 5 s (135 k-points) and 6 s (240 k-points) on 4 vCPUs (AMD EPYC).", "Together these used 2.5 vCPU-hours.", "Its runs, timed or not, include those on the perfect crystal, but not any shared ones behind its element's energy."]}}